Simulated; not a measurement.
{"film": "amorphous InGaZnO₄ of low density (5.24 g/cm³)", "defect": "one added H", "method": "Plane-wave PAW DFT in VASP 6.6.1, with the potentials In_d, Ga_d_GW, Zn, O and H, at 450 eV, in a periodic amorphous cell of about 72 metal atoms, made self-consistent at the one k-point (¼, ¼, ¼). Each run begins with a rough one in PBEsol, which in a charged cell gives a BRMIX warning, as it starts from neutral atoms. Every run is a single point at a structure that r²SCAN relaxed in our DFT code, in a cell that a learned potential had quenched. A defect's structure is a minimum from a search about one site. It needn't be the lowest there, nor its charge the stable one. The cell has one defect for about 100 O, and a uniform background cancels any charge. Its O are matched to the perfect film's by the least movement, which also names any vacant site, and a distance from the defect is from the nearest of that site and its H. r²SCAN and LAK are meta-GGAs, and HSE06 is a screened hybrid. A hyperfine coupling, as ESR or ENDOR sees it, is between the cell's one unpaired electron and a nucleus, with the atoms at rest, scalar relativity and no spin–orbit coupling. It has an isotropic (Fermi contact) part and a dipolar one, and its principal values include both. The core's polarisation is included for O, and left out for the metals. The nuclear g-factors are 5.586 for ¹H, −0.758 for ¹⁷O, 1.231 for ¹¹⁵In, 1.344 for ⁶⁹Ga and 0.350 for ⁶⁷Zn, from PySCF's table. An atom's spin is that within its own sphere, so the atoms' spins add up to less than one, and H's small sphere holds only about 37% of a neutral H atom's. The spread is the share of the atoms over which the spin lies, by the participation ratio of their spins' sizes. The pattern's standard deviation is that in field of all the ESR lines together, resolved splittings included, from the couplings of all the cell's In, Ga and H, taken as those isotopes, over all directions, at a g of 2 and in a much greater field. It isn't one line's width, and where one nucleus gives most of it, ESR may see separate lines. In, Ga and Zn count as bonded to O within 2.65, 2.35 and 2.5 Å, and to H within 2.45, 2.2 and 2.25, and H to O within 1.3. Sites with no such form, which can be most of them, give no value. Two sites that lead to one form count once, and a quantity is over those that have it in all its methods.", "film's_making": "The film is modelled by 8 cubic, periodic and stoichiometric cells of 168 atoms, with no surface and no hydrogen of their own. A learned potential cooled each from a melt, at 10 K/ps from 1,900 to 700 K, in a swollen box that it then released, which left it less dense, with wider voids. r²SCAN relaxed the cells to zero pressure, though a cube keeps a shear stress of about 1 GPa, and aged them: it put a vacancy (neutral, and +2) or a proton at each O, or a hydride beside each metal atom, relaxed, undid that and relaxed again, and kept any form that was over 0.04 eV lower with no O–O or metal–metal bond. A wider search can still find lower ones. A sputtered or ALD film isn't made so, and its structure may differ.", "known_errors": "Such a form is almost never the stable one, and many sites have none. Of about 2,100, 99% lay over the mean of the two neighbouring charges in HSE06, and a neutral H atom by 1.7 to 3.2 eV. In eight small radicals in r²SCAN, each element's largest principal values were on average within 3% of those of PySCF with all electrons. In another, whose spin lies in a p orbital of O, r²SCAN's isotropic part there was 50% too large, and HSE06's 4%. At a Zn with spin in its d shell, the core's term that is left out can exceed the isotropic coupling. In six defects' cells in r²SCAN, four k-points moved the largest isotropic coupling by at most 3%, though in three the gap closed, so a larger cell, which wasn't tried, might not hold the electron so. LAK's and HSE06's values are at r²SCAN's structure, and would differ at their own. No second code has repeated a film.", "lab_check": "Against the largest principal values at ten nuclei, of interstitial Zn in ZnSe, H in CaF₂, muonium in MgO and the radicals ZnH, GaO and InO, HSE06's median miss was 5%, with eight within 30%, which passes our bars of 15% and three quarters. r²SCAN's was 5%, and LAK's 6%. But the only Ga and In among them, in GaO and InO, were 46 and 68% too small in HSE06, 30 and 44% in r²SCAN, and 10 and 12% in LAK. We found no measured coupling of a vacancy, or in a film.", "summary_of": "Hyperfine couplings", "density_g/cm³": 5.24, "cells": 5, "the standard deviation of the whole ESR pattern at charge 0 (with a neutral H atom or a hole on O), in mT": {"values": 7, "how_many_of_those_are_of_a_form_that": {"relaxes to another structure in HSE06, and ionises": 3}, "mean": {"r²SCAN": 21.0, "LAK": 20.9, "HSE06": 22.0}, "standard_deviation": {"r²SCAN": 6.9, "LAK": 6.5, "HSE06": 5.3}}, "¹H's isotropic coupling at an H that isn't a hydroxyl's at charge 0 (with a neutral H atom or a hole on O), in MHz": {"values": 7, "how_many_of_those_are_of_a_form_that": {"relaxes to another structure in HSE06, and ionises": 3}, "mean": {"r²SCAN": 953, "LAK": 942, "HSE06": 1027}, "standard_deviation": {"r²SCAN": 198, "LAK": 201, "HSE06": 170}}, "⁶⁷Zn's isotropic coupling at the metal with the most spin at charge 0 (with a neutral H atom or a hole on O), in MHz": {"values": 6, "how_many_of_those_are_of_a_form_that": {"relaxes to another structure in HSE06, and ionises": 3}, "mean": {"r²SCAN": -48, "LAK": -50, "HSE06": -43}, "standard_deviation": {"r²SCAN": 34, "LAK": 33, "HSE06": 35}, "least": {"r²SCAN": -91, "LAK": -93, "HSE06": -82}, "most": {"r²SCAN": -4, "LAK": -8, "HSE06": 5}}}